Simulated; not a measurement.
{"formula": "Ca3Ag8In", "space_group": "R3m", "property": "optical response and colour of a metal", "method": {"name": "r²SCAN", "program": "dft", "known_error": "In our tests on 21 metals, its reflectance near 633 nm missed the measured one by 4 percentage points in the median, but by 19 to 28 in copper, TiN and AuAl₂, and in an earlier test by 38 in VN."}, "notes": ["The spectrum is that of independent particles, without local fields or spin–orbit coupling. The free electrons' damping isn't calculated, but taken as 0.1 eV. The transitions between bands are smeared by 0.1 eV, and their lifetimes, which would smooth peaks and dips, are left out.", "A reflectance is a flat surface's at normal incidence, and the colour is that of its mirror reflection in daylight. They and ε are means over polarisations. The film is free-standing and has that mean ε, and the sunlight is AM1.5G. The sphere is far smaller than the wavelength, and a value for a range is a mean over photon energy.", "r²SCAN puts the filled d bands of Ag too high, so any transitions from them begin too low, in a true metal by some tenths of an eV.", "The lowest plasmon is taken as the first energy at which ε₁ rises through zero with an ε₂ under 2, or under 5 if that zero is sharp. The strongest peak of energy loss can lie far higher. Over 8 eV ε₁ often grazes zero, so the plasmon can be many eV wide, and another zero could have counted. Its energy hasn't been tested against measurement."], "structure": {"cell": {"a": 5.622, "c": 27.959}, "sites": [["Ca", "3a", 0, 0, 0], ["Ca", "3a", 0, 0, 0.1294], ["Ca", "3a", 0, 0, 0.5152], ["Ag", "3a", 0, 0, 0.3189], ["Ag", "3a", 0, 0, 0.8191], ["Ag", "9b", 0.1664, 0.8336, 0.4024], ["Ag", "9b", 0.1678, 0.8322, 0.9021], ["In", "3a", 0, 0, 0.6353]], "relaxed_in": "r²SCAN", "starting_structure": "a calculated one from the Alexandria database"}, "values": {"unscreened_plasma_energy_of_free_electrons_eV": 3.91, "least_unscreened_plasma_energy_over_polarisations_eV": 3.61, "polarisation_of_plasmon_and_onset": "along c", "lowest_plasmon_eV": 9.15, "interband_onset_eV": null, "reflectance_percent": {"450 nm": 60, "550 nm": 70, "633 nm": 75, "650 nm": 76}, "permittivity_at_633_nm": {"ε1": -13, "ε2": 9.9}, "interband_ε2": {"0.5 eV": 125, "0.75 eV": 73, "1 eV": 39, "1.25 eV": 24, "1.5 eV": 17, "2 eV": 9.3, "3 eV": 5.4, "5 eV": 3.4}, "plasmonic_quality_−ε1/ε2_at_633_nm": 1.3, "colour_CIELAB": {"L*": 87, "a*": 0, "b*": 8, "C*": 8}, "sunlight_absorbed_by_an_opaque_piece_percent": 26, "daylight_through_a_10_nm_film_percent": 40, "width_of_hyperbolic_range_eV": 0.0, "absorption_of_a_small_sphere_in_water_um2_per_um3": {"400 to 700 nm": 31, "700 to 1350 nm": 3.4}, "mean_interband_ε2_from_800_to_2500_nm": 50}, "ground_state": {"method": "r²SCAN", "program": "dft", "energy_above_hull_meV_per_atom": 38, "magnetic_order": "none"}, "notes_on_the_results": {"notes": ["The free electrons' plasma energy is 3.91 eV (3.6 across c and 4.5 along c). The plasmon is given for light polarised along c, where the crystal conducts best. That polarisation's ε₁ first rises through zero at 5.83 eV, but with an ε₂ of 3.2 that is too damped to count as a plasmon. With such a loss a zero counts only if its width is under a fifth of its energy, and this one's width is 4.16 eV. The lowest zero that is sharp, or has little loss, is the plasmon at 9.15 eV.", "For light polarised along c, the ε₂ of the transitions between bands is already over 1 at 0.3 eV, the lowest energy that is looked at, so no onset is given. A clear window, in which it stays under 1 just above the plasmon, is looked for only where the plasmon lies under 5 eV.", "Between 0.5 and 5 eV, a small sphere of it in water absorbs with its most prominent peak at 3.93 eV, where its cross-section for each volume is 100 μm² per μm³ and ε is −2.3 + 3.4i for the polarisation that absorbs most. The sphere's plasmon needs ε₁ near −3.5 and a small ε₂."]}, "run_times": {"this_property": ["r²SCAN single point with independent-particle optics (12 atoms, 256 k-points, 187 bands, k·p interpolation between the k-points): 4.7 min on 4 vCPUs (Intel Xeon)."]}}